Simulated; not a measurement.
{"formula": "V4WRh5", "space_group": "Pmmm", "property": "relaxed structure and formation energy", "method": {"name": "r²SCAN", "program": "dft", "known_error": "On magnetic metals in our tests, it missed measured formation enthalpies by 0.08 eV per atom and volumes by 2% on average. Its competing phases and elements may have used any of our builds. Put on one zero, their energies agreed within 0.13 meV per atom in nine of ten, but about one magnetic run in fifty ended in another state."}, "notes": ["A learned potential took the relaxation's first steps, and DFT finished it. No distortion of lower symmetry was looked for, except any that an order of spins or orbitals brings, so the crystal may be unstable against one.", "The values with spin–orbit coupling rest on a further run, with no atom moved and the spins started along c. All the others leave it out.", "The hull is built from a list of measured and predicted phases of these elements, in the same method. Most of those were relaxed by a learned potential and then loosely by DFT, which in a few left the potential's cell as it was.", "In our tests the cohesive energies of 22 transition metals missed by 0.4 eV per atom on average, and a compound carries its elements' errors in proportion.", "The states at the Fermi level are averaged over about 0.1 eV.", "A label such as V1 counts that element's sites, in the structure's order.", "The formation energy is relative to bcc V, bcc W and fcc Rh.", "Our list of phases has no other structure of this formula, so none was compared."], "caution": "Some of these results are doubtful; see the notes after them.", "structure": {"cell": {"a": 2.722, "b": 3.7, "c": 13.628}, "sites": [["V", "2q", 0, 0, 0.2029], ["V", "2q", 0, 0, 0.4013], ["W", "1a", 0, 0, 0], ["Rh", "1h", 0.5, 0.5, 0.5], ["Rh", "2t", 0.5, 0.5, 0.1026], ["Rh", "2t", 0.5, 0.5, 0.3009]], "relaxed_in": "r²SCAN", "before_relaxation": {"source": "a calculated one from the Alexandria database", "space_group": "Pmmm", "cell": {"a": 2.741, "b": 3.734, "c": 13.688}, "sites": [["V", "2q", 0, 0, 0.2035], ["V", "2q", 0, 0, 0.4007], ["W", "1a", 0, 0, 0], ["Rh", "1h", 0.5, 0.5, 0.5], ["Rh", "2t", 0.5, 0.5, 0.1028], ["Rh", "2t", 0.5, 0.5, 0.3009]]}}, "values": {"formation_energy_eV_per_atom": -0.344, "energy_above_hull_meV_per_atom": 51, "cohesive_energy_eV_per_atom": 5.73, "band_gap_eV": 0.0, "states_at_fermi_level_per_eV_per_atom": 0.87, "unenhanced_sommerfeld_coefficient_mJ_per_K2_per_mol_of_atoms": 2.04, "density_g_per_cm3": 10.91, "volume_Å3_per_atom": 13.72, "magnetic_order": "antiferromagnetic", "kind_of_order_is_decided_in_this_method": true, "net_moment_μB_per_formula_unit": 0.0, "formation_energy_with_spin_orbit_eV_per_atom": -0.339, "band_gap_with_spin_orbit_eV": 0.0, "states_at_fermi_level_with_spin_orbit_per_eV_per_atom": 0.86, "dimensions_of_bonding": 3, "is_polar": false, "nearest_neighbours_Å": {"V–Rh": 2.66, "W–Rh": 2.69}, "neighbours": {"V1": "8 Rh (4 at 2.66 and 4 at 2.67 Å), 3 V (1 at 2.70 and 2 at 2.72 Å) and 1 W at 2.77 Å [cuboctahedron]", "V2": "8 Rh (4 at 2.66 and 4 at 2.67 Å) and 4 V (1 at 2.69, 1 at 2.70 and 2 at 2.72 Å) [cuboctahedron]", "W": "8 Rh at 2.69 Å, 2 W at 2.72 Å and 2 V at 2.77 Å [cuboctahedron]", "Rh1": "8 V at 2.66 Å and 4 Rh (2 at 2.71 and 2 at 2.72 Å) [cuboctahedron]", "Rh2": "4 V at 2.67 Å, 4 W at 2.69 Å and 4 Rh (1 at 2.70, 2 at 2.72 and 1 at 2.80 Å) [cuboctahedron]", "Rh3": "8 V (4 at 2.66 and 4 at 2.67 Å) and 4 Rh (1 at 2.70, 1 at 2.71 and 2 at 2.72 Å) [cuboctahedron]"}, "lowest_mixture_of_other_formulas": [{"formula": "VRh", "space_group": "Cmmm", "share_of_atoms": 0.7, "formation_energy_eV_per_atom": -0.442, "structure_is_from": "the Materials Project"}, {"formula": "VRh3", "space_group": "P6_3/mmc", "share_of_atoms": 0.2, "formation_energy_eV_per_atom": -0.424, "structure_is_from": "the Materials Project"}, {"formula": "W", "share_of_atoms": 0.1}], "energy_above_that_mixture_meV_per_atom": 51}, "notes_on_the_results": {"notes": ["The VRh₃ in the mixture lies 9 meV per atom below a measured form, which is in space group Pm-3m (COD 1523066).", "DFT often gives a metal weak moments that the real one lacks, so this one's may not be real."]}, "run_times": {"relaxation_and_ground_state": ["The learned potential PET-OMat, first guess at the structure, which DFT may not use (10 atoms): 8 s on 4 vCPUs (AMD EPYC).", "r²SCAN single point, 17 runs (10 atoms): from 13 s (252 k-points, light settings) to 2.3 min (252 k-points, spin-polarised, light settings) on 4 vCPUs (Intel Xeon), summing to 13 min.", "r²SCAN single point, 3 runs (spin-polarised): from 13 s (20 atoms, 120 k-points, light settings) to 1.8 min (10 atoms, 630 k-points) on 16 vCPUs, summing to 3.0 min.", "r²SCAN relaxation, 7 runs (spin-polarised): from 15 s (10 atoms, 280 k-points, 6 steps) to 90 s (10 atoms, 280 k-points, 10 steps) on 16 vCPUs, summing to 4.6 min.", "r²SCAN single point with band energies (20 atoms, 315 k-points, bands at 158 k-points, spin-polarised): 89 s on 16 vCPUs (Intel Xeon).", "r²SCAN single point with density of states (20 atoms, 96 k-points, 768-point k-mesh for the density of states, spin-polarised): 23 s on 16 vCPUs (AMD EPYC).", "r²SCAN+SOC single point with density of states (20 atoms, 96 k-points, 768-point k-mesh for the density of states): 80 s on 16 vCPUs (AMD EPYC).", "Together these used 3.8 vCPU-hours."]}}